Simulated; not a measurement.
{"formula": "LaAgOTe", "space_group": "P4/nmm", "property": "point defect", "of": {"defect": "F on Te's site"}, "method": {"name": "HSE06 supercell at one k-point, with the atoms held where r²SCAN left them after a search in PBEsol, and corrected for its size", "program": "VASP 6.6.1, with our DFT code for the band gap and the permittivities, and pydefect 0.10.1 for the correction"}, "notes": ["Charges from +1 to −3 were calculated, in a supercell of 48 atoms whose images lie 9.5 Å apart. There, at one mean-value k-point, away from Γ, VASP relaxed 20 defect structures with PBEsol, and then, with r²SCAN, the best at each charge that the defect held. A relaxation stops, often at its first step in the second functional, once it is predicted to gain under 4 meV more in the first or 8 meV in the second, and that gain is counted. One that runs out of steps may have up to 50 meV left. The size correction (after Kumagai and Oba) uses a static permittivity of 17 to 21 by axis.", "Only the nearest neighbours are listed, so longer bonds may be left out.", "The remaining notes are on the crystal's structure and ground state.", "r²SCAN puts Cu's and Ag's filled d levels too high, so such a compound's gap is typically 0.6 to 1.1 eV too narrow, and can close.", "With spin–orbit coupling a gap in r²SCAN is usually too narrow, so it needn't be nearer the real one than the gap without."], "caution": "Some of these results are doubtful; see the notes after them.", "structure": {"origin_choice": 2, "cell": {"a": 4.236, "c": 9.983}, "sites": [["Ag", "2a", 0.75, 0.25, 0], ["La", "2c", 0.25, 0.25, 0.3838], ["O", "2b", 0.75, 0.25, 0.5], ["Te", "2c", 0.25, 0.25, 0.802]], "relaxed_in": "r²SCAN", "starting_structure": "a calculated one, made by putting other elements into a structure from the Materials Project or the Crystallography Open Database and relaxing it with the learned potential PET-OMat"}, "values": {"host_band_gap_eV": 2.4, "stable_charges": [1, 0, -1, -3], "further_charges_may_be_stable": true, "transition_levels": [{"charges": "+1/0", "above_valence_band_eV": 0.94, "below_conduction_band_eV": 1.46}, {"charges": "0/-1", "above_valence_band_eV": 0.99, "below_conduction_band_eV": 1.41}, {"charges": "-1/-3", "above_valence_band_eV": 2.09, "below_conduction_band_eV": 0.31}]}, "ground_state": {"method": "r²SCAN", "program": "our DFT code", "energy_above_hull_meV_per_atom": 0, "magnetic_order": "none"}, "notes_on_the_results": {"notes": ["VASP then ran HSE06 on five of the defect's structures and on the perfect cell, with the atoms held. Those are the states that were stable in r²SCAN or might become so, and the hybrid hasn't tested any other charge. The valence-band top is the perfect cell's highest level, moved by r²SCAN's step from its k-point to the true top, and the gap of 2.4 eV is HSE06's by our DFT code. These values leave out spin–orbit coupling, which narrows the ground state's gap by 0.23 eV.", "As the Fermi level rises through the gap, the defect's charge goes from +1 to 0, then −1, then −3. (+1/0) lies 0.94 eV above the valence-band top and 1.46 eV below the conduction-band bottom. (0/−1) lies 0.99 eV above the valence-band top and 1.41 eV below the conduction-band bottom. (−1/−3) lies 2.09 eV above the valence-band top and 0.31 eV below the conduction-band bottom. It takes more than one electron at once, but there the charge −2 lies 0.06 eV higher, so near that a negative U isn't shown.", "Counting from the valence-band top, the study from r²SCAN's energies, in the same gap, has (+1/0) at 0.83 eV; (0/−1) at 0.85 eV; (−1/−3) at 1.98 eV.", "At a charge of +1, it has 2 La at 2.51 Å and 1 O at 2.64 Å, where Te had 4 Ag at 2.90 Å and 4 La at 3.52 Å (of which 4 Ag are now 3.25 to 4.33 Å away and 2 La are now 3.80 to 3.83 Å away), and lies 1.3 Å off the site. At a charge of 0, with one unpaired electron and 69% of the atoms' spin on four Ag and four Te, it has 3 La at 2.51 to 3.72 Å and 3 O at 2.62 to 3.05 Å, where Te had 4 Ag at 2.90 Å and 4 La at 3.52 Å (of which 4 Ag are now 3.22 to 4.07 Å away and 1 La is now 3.75 Å away), and lies 1.3 Å off the site. At a charge of −1, it has 4 O at 2.55 to 3.07 Å and 5 La at 2.58 to 3.45 Å, where Te had 4 Ag at 2.90 Å and 4 La at 3.52 Å (of which 4 Ag are now 3.49 to 4.10 Å away), and lies 1.4 Å off the site. At a charge of −3, it has 4 O at 2.53 to 2.85 Å, 5 La at 2.57 to 3.27 Å and 1 Ag at 2.59 Å, where Te had 4 Ag at 2.90 Å and 4 La at 3.52 Å (of which 3 Ag are now 3.26 to 4.22 Å away), and lies 1.6 Å off the site, and 2 Ag atoms have moved 1.5 to 1.6 Å towards the defect's site.", "At a charge of −3 at least one starting structure didn't settle, or rearranged the whole cell, and is left out. Much of the conduction-band bottom lies on La, whose 4f levels r²SCAN misplaces, so the defect's levels are less sure than usual.", "The charge 0 is stable by only 0.03 eV, which is within this method's error, so it may not be stable at all."], "on_the_method": {"known_error": "Twenty donors' levels were 0.13 eV from measured ones on average, but the eight deeper than 0.1 eV were 0.3 off and the worst 1.2."}}, "run_times": {"this_property": ["Our DFT code, r²SCAN single point (8 atoms, 64 k-points): 4 s on 4 vCPUs (AMD EPYC).", "Our DFT code, HSE06 single point with band energies (8 atoms, 64 k-points, bands at 2 k-points): 66 s on 16 vCPUs (Intel Xeon).", "Our DFT code, r²SCAN single point with band energies (8 atoms, 147 k-points, bands at 4 k-points): 6 s on 4 vCPUs (AMD EPYC).", "Our DFT code, r²SCAN DFPT Γ-point phonons, permittivity and Born charges with their ground state (8 atoms, 100 k-points, further k-points of its own for the field's response): 32 s on 16 vCPUs (AMD EPYC).", "pydefect, finite-size charge corrections, 25 runs: 2 to 4 s each on 4 vCPUs, summing to 60 s.", "Its runs, timed or not, include those on the perfect crystal, and the semilocal search for the defect's structures."]}}